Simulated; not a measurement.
{"formula": "Li2NpTe3", "space_group": "C2/m", "property": "altermagnetism and spin splitting", "method": {"name": "r²SCAN+rVV10", "program": "dft", "known_error": "Its classing of a given order agreed with a second analysis for all 137 antiferromagnets in our tests, so it is as sure as the calculated order and structure."}, "notes": ["The values leave out spin–orbit coupling.", "The remaining notes are on the crystal's structure and ground state.", "A partly filled 5f shell has several states in r²SCAN, and a calculation can end in one that is up to 0.1 eV per atom above the lowest, with another gap and another ranking of the magnetic orders.", "The moments on neptunium are the spins alone, without the orbital moment, which opposes the spin and is usually as large or larger. The real moments on neptunium, and their order, may be quite different, or they may vanish.", "With moments on an open 5f shell, the gap in r²SCAN+rVV10 was typically one to two thirds of HSE06's in our tests, both without spin–orbit coupling, which may narrow them.", "With spin–orbit coupling a gap in r²SCAN+rVV10 is usually too narrow, so it needn't be nearer the real one than the gap without.", "r²SCAN+rVV10 can choose the wrong magnetic order, or give one to a crystal that really has none."], "values": {"is_altermagnet": false, "largest_spin_moment_within_a_sphere_μB": 3.29}, "structure": {"cell": {"a": 7.488, "b": 12.97, "c": 7.365, "beta": 109.79}, "sites": [["Li", "2a", 0, 0, 0], ["Li", "2d", 0, 0.5, 0.5], ["Li", "4g", 0, 0.3284, 0], ["Np", "4h", 0, 0.1661, 0.5], ["Te", "4i", 0.2483, 0, 0.7564], ["Te", "8j", 0.2488, 0.1678, 0.2483]], "relaxed_in": "r²SCAN+rVV10", "starting_structure": "a calculated one from the Alexandria database"}, "ground_state": {"method": "r²SCAN+rVV10", "program": "dft", "energy_above_hull_meV_per_atom": 76, "magnetic_order": "antiferromagnetic"}, "notes_on_the_results": {"notes": ["In the calculated order, spins are opposed in all of the Np–Np pairs at 4.31 Å and in all at 4.33 Å. The real crystal's pattern can be another.", "It isn't an altermagnet, since an inversion takes one spin's atoms to the other's, which makes the two spins' bands the same at every k-point. None of the orders that were searched is one."]}}